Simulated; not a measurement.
{"formula": "BiVSe2", "space_group": "C2", "property": "plasma frequency and Fermi velocity", "method": {"name": "r²SCAN", "program": "The DFT code and BoltzTraP2 26.3.1", "known_error": "In our tests on 28 metals, its plasma frequencies missed the measured ones by 13% in the median and were mostly too high, most of all in the magnets Fe and FeSn, at 1.7 and 2.6 times the measured."}, "notes": ["BoltzTraP2 interpolated the bands from 1082 irreducible k-points. The sums over the Fermi surface are at 300 K, without spin–orbit coupling. The plasma frequency is Drude's, unscreened. All electrons are taken to have one mean free path λ, which isn't calculated. Correlations that make electrons heavier are left out.", "These are the figures of the magnetic order that is given, and can change much with that order.", "The remaining notes are on the crystal's structure and ground state.", "Without a U, r²SCAN can turn an insulating sulfide or selenide with moments into a metal, as r²SCAN did GaV₄S₈ in our tests, though most such metals had no gap in HSE06 either.", "r²SCAN can give a metal moments that are too large, or that the real one lacks, and can choose the wrong order."], "structure": {"cell": {"a": 17.515, "b": 3.669, "c": 6.171, "beta": 95.57}, "sites": [["Bi", "2a", 0, 0, 0], ["Bi", "2b", 0, 0.3629, 0.5], ["V", "4c", 0.2484, 0.4485, 0.2777], ["Se", "4c", 0.1638, 0.4462, 0.5704], ["Se", "4c", 0.1719, 0.9519, 0.0622]], "relaxed_in": "r²SCAN", "starting_structure": "a calculated one from the Alexandria database"}, "values": {"plasma_frequency_eV": 3.79, "rms_fermi_velocity_1e5_m_per_s": 9.7, "resistivity_times_mean_free_path_1e-16_ohm_m2": 34.1, "lowest_plasma_frequency_eV": 0.57, "highest_plasma_frequency_eV": 4.83, "resistivity_times_mean_free_path_along_best_axis_1e-16_ohm_m2": 22.2, "resistivity_times_mean_free_path_along_worst_axis_1e-16_ohm_m2": null}, "ground_state": {"method": "r²SCAN", "program": "dft", "energy_above_hull_meV_per_atom": 73, "magnetic_order": "antiferromagnetic"}, "notes_on_the_results": {"notes": ["The plasma frequency is 4.83 eV along c, 4.42 along b and 0.57 normal to the bc plane, with a root mean square of 3.79. On their own k-mesh, these sums have 0.14 states per eV and atom at the Fermi level.", "The resistivity times λ is 22.2 × 10⁻¹⁶ Ω m² along c, 23.8 along b and 1100 normal to the bc plane, with a harmonic mean of 34.1. A product of over 999 isn't given as a value, since it is only rough, and the k-mesh's noise can make it far too low.", "The remaining notes are on the crystal's structure and ground state.", "Spin–orbit coupling takes the ground state's density of states at the Fermi level from 0.17 to 0.22 per eV per atom."]}, "run_times": {"this_property": ["r²SCAN single point with band energies, 8 runs (16 atoms, 240 k-points, spin-polarised): from 1.8 min (bands at 59 k-points) to 5.5 min (bands at 541 k-points) on 16 vCPUs (AMD EPYC), summing to 32 min.", "BoltzTraP2, band interpolation and Boltzmann transport, 4 runs (16 atoms): from 6 s (20 bands, 59 irreducible k-points) to 19 s (22 bands, 1,082 irreducible k-points) on 4 vCPUs (AMD EPYC), summing to 43 s.", "Together these used 8.6 vCPU-hours."]}}